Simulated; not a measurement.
{"formula": "MgNi2P", "space_group": "Cmcm", "property": "electric field gradients and quadrupole couplings", "method": {"name": "r²SCAN", "program": "our DFT code", "known_error": "In our tests on 74 crystals, 83 quadrupole couplings of various elements lay typically 10% from the measured ones, and within 25% four times in five, though small ones can be far off."}, "notes": ["The gradients are for atoms at rest. Vzz is the tensor's principal value of largest size. A coupling is the size of eQVzz/h, for the isotope's tabulated quadrupole moment Q (Stone, IAEA, INDC(NDS)-0833, 2021).", "The gradient at Ni is less sure than the known error says. In our repeats of gradients over 0.3 × 10²¹ V/m² that passed our other checks, our DFT code's and VASP's sizes differed by over a quarter at 17 of 48 sites of Ni and 12 of 44 of Ir, against 4% of all others."], "caution": "Some of these results are doubtful; see the notes after them.", "values": {"sites": {"Mg": {"Vzz_1e21_V_per_m2": 0.48, "asymmetry": 0.11, "Vzz_axis": "along b (towards a neighbouring P)", "isotope": "25Mg", "quadrupole_coupling_size_MHz": 2.3, "highest_NQR_line_MHz": 0.689}, "Ni": {"Vzz_1e21_V_per_m2": -1.72, "asymmetry": 0.45, "isotope": "61Ni", "quadrupole_coupling_size_MHz": 6.74, "highest_NQR_line_MHz": 3.48}, "P": {"Vzz_1e21_V_per_m2": 2.33, "asymmetry": 0.9}}}, "structure": {"cell": {"a": 3.443, "b": 9.284, "c": 6.407}, "sites": [["Mg", "4c", 0, 0.0439, 0.25], ["Ni", "8f", 0, 0.3461, 0.0556], ["P", "4c", 0, 0.7648, 0.25]], "relaxed_in": "r²SCAN", "starting_structure": "a calculated one from the Alexandria database"}, "ground_state": {"method": "r²SCAN", "program": "our DFT code", "energy_above_hull_meV_per_atom": 37, "magnetic_order": "none"}, "notes_on_the_results": {"notes": ["At Ni and P, a coarser mesh of k-points may change the gradient by up to a quarter, or by 0.04 × 10²¹ V/m² where it is small.", "Where the asymmetry is near 1, Vzz's sign and axis say little.", "The remaining notes are on the crystal's structure and ground state.", "The crystal lies 37 meV per atom above another structure of this formula, one from the Materials Project in space group Pnma."]}, "run_times": {"this_property": ["Our DFT code, r²SCAN single point with electric field gradients, 2 runs (8 atoms): 10 s (1,920 k-points) and 15 s (3,888 k-points) on 16 vCPUs (AMD EPYC)."]}}